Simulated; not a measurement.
{"formula": "NiRh4Cu", "space_group": "P4/mmm", "property": "magnetic ground state among collinear orders", "method": {"name": "r²SCAN", "program": "dft", "known_error": "On metals of V to Ni other than oxides and halides in our tests, it told rightly whether a magnet has a net moment or is an antiferromagnet in 82 of 96, made strong magnets' net moments 14% too large on average, and gave moments to 13 of 22 that have no magnetic order. Its competing phases and elements may have used any of our builds. Put on one zero, their energies agreed within 0.13 meV per atom in nine of ten, but about one magnetic run in fifty ended in another state."}, "notes": ["The moments are spins alone, and a site's is that within a sphere whose radius is about 0.4 of its atom's shortest bond.", "A label such as Rh1 counts that element's sites, in the structure's order.", "The polarisation is averaged over about 0.1 eV.", "Moments that are too large can reverse the polarisation's sign, as they do in iron.", "In our tests r²SCAN made most magnetic metals' net moments too large, a few by over half. A weak moment can be several times too large, and even a large one may not be real."], "caution": "Some of these results are doubtful; see the notes after them.", "values": {"magnetic_order": "ferromagnetic", "kind_of_order_is_decided_in_this_method": false, "net_moment_μB_per_formula_unit": 2.74, "magnetisation_T": 0.41, "site_moments_μB": {"Ni": 0.94, "Rh1": 0.37, "Rh2": 0.56, "Cu": 0.06}, "spin_polarisation_at_fermi_level_percent": 9, "list_of_orders": [{"order": "parallel spins", "energy_meV_per_magnetic_atom": 0}, {"order": "spins opposed in none of the Ni–Ni pairs at 2.67 Å, none of the Rh1–Rh1 pairs at 2.67 Å and all at 3.64 Å", "energy_meV_per_magnetic_atom": 3.2}, {"order": "spins opposed in half of the Ni–Ni pairs at 2.67 Å (0.4 μB on Ni and no moment on Rh)", "energy_meV_per_magnetic_atom": 19.6}]}, "structure": {"cell": {"a": 2.671, "c": 10.937}, "sites": [["Ni", "1a", 0, 0, 0], ["Rh", "2g", 0, 0, 0.3335], ["Rh", "2h", 0.5, 0.5, 0.1631], ["Cu", "1d", 0.5, 0.5, 0.5]], "relaxed_in": "r²SCAN", "starting_structure": "a calculated one from the Alexandria database"}, "ground_state": {"method": "r²SCAN", "program": "dft", "energy_above_hull_meV_per_atom": 64}, "notes_on_the_results": {"notes": ["By their coarse meshes of k-points, the list's energies can be several meV off.", "The magnetic order is undecided, since the lowest states are too close to rank with confidence. One of them has opposed spins and no net moment, and the values are for another.", "This is the lowest state found from 32 collinear starts. The list's distances and energies, per magnetic atom, are from rougher runs with fewer k-points, on the structure relaxed from parallel spins. With the full k-points, and relaxed only where that promised a gain, the best other state lies 3.1 meV per magnetic atom higher. The list leaves out further states, from +23 up. The atoms that count as magnetic here are all of the Ni and half of the Rh."]}}